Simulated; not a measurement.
{"film": "Ir", "face": "Ir(111)", "precursor": "Ir(EtCp)(chd)", "co_reactants": ["O2", "CH3OH"], "abbreviations": {"EtCpH": "1-ethylcyclopentadiene, C7H10", "EtCp": "ethylcyclopentadienyl, C7H9", "chd": "1,3-cyclohexadiene, C6H8", "C6H6": "benzene, C6H6"}, "about": "A calculated cycle of thermal atomic layer deposition (ALD), in growth on one face of the film itself, so it says nothing of nucleation on another material. Its values are calculated, and use a measurement only where they say so. The precursor and the process may never have been tried, and volatility wasn't calculated. * marks an adsorbed species, (g) a gas and (s) a solid. Formulas show which atoms are joined, and no multiple bonds.", "caveat": "In rev-vdW-DF2's tests of this slab with Cl, CO and an adatom, a finer k-mesh than the energies' moved an energy of adsorption by up to 0.02 eV (1.0%), a wider cell (where the site was the same) by 0.05 eV (2.3%), and more held layers by 0.06 eV (2.9%), where the percentages are of those energies' mean size.", "series": ["Thermal ALD on Ir(111) with O2 and then CH3OH, in which the metal's precursor changes", "Thermal ALD on Ir(111) from Ir(EtCp)(chd), in which the co-reactant changes", "Thermal ALD from Ir(EtCp)(chd) and O2 and then CH3OH, in which the film or its face changes"], "conditions": "Ir(EtCp)(chd) at 10 Pa for 2 s, then O2 at 100 Pa for 10 s, then CH3OH at 100 Pa for 10 s, each followed by 5 s in vacuum.", "method": {"slab": "The slab was cut from the crystal at rev-vdW-DF2's lattice (a = 3.859 Å), and is 11.1 Å thick, with its lowest 67% of atoms held.", "dft": "Plane-wave PAW DFT in our DFT code. Each adsorbed fragment and each step was calculated alone on a slab about 11 to 14 Å wide. Learned potentials proposed poses and paths, and rev-vdW-DF2 gave the structures and the adsorbates' harmonic vibrations. r²SCAN+rVV10, optB88-vdW and RPBE are single points on those. optB88-vdW is close kin to rev-vdW-DF2, so their agreement shows little. RPBE has no dispersion, and can leave a molecule unbound on those structures, which acts as a false barrier to its landing, so its kinetics means little for bulky precursors.", "network": "The steps were listed by rule: the loss of each ligand, the scissions of small fragments, chosen transfers of H and of ligands, and the ways to volatile products. A step outside that list may be faster. A metal complex or silane that any of our cycles doses is taken only in the pose in which it lands, even where a step makes it on the face. Some have a form that is lower by 0.2 to about 2 eV, so such a step can be far too slow. A larger ligand breaks down only by the one or two routes that a rough search with the learned potential PET-MAD found easiest, and takes H in one order. That choice matters: for one Ru precursor, adding other cycles' carbon fragments cut the growth 7 to 600 times, and the precursor's own deposition thousands of times.", "rates": "Harmonic transition-state theory, on the adsorbates' own modes less a saddle's lowest, with those under 50 cm⁻¹ raised to that, and ideal gases with their full entropy. There's no tunnelling, and equivalent paths count once. Diffusion and a molecule's landing in its adsorbed state are assumed to have no barrier. An atom joins or leaves a solid, with no barrier, as a bare adatom. On a flat face a lone one usually lies well above the solid, so the last ligand may leave more easily at a real step or island. A metal atom can also do so with one of the face's O, as at a kink, and in a further run with one halogen. Either can give etching, which may or may not be real. Where DFT's layers of a compound film's own elements, or of Al or Zn, gather into islands, atoms also pass straight between those and the solids, which can speed etching as well as growth, though a step's values are a lone adatom's. Other atoms first have to leave theirs.", "simulation": "Our own mean-field rate equations, with 15 sites a nm² and nothing fitted to measurements, ran from the clean face for up to 100 cycles. Residues can go on building up for thousands, so even a growth that isn't marked as still changing may later fall, or stop. By-products never return, one with a metal, Si or B but no C or H leaves no faster than its vapour pressure in that functional allows (where it isn't also a reactant, and the calculated solids and 100 Pa of O2 can make it up; RPBE's is often many powers of ten above the others', and can give false etching), and the face keeps its structure. In a cycle, residues stay on top and block the face, and a solid that their chemical potentials favour is only noted. The precursor was also run by itself, on the steps that all its cycles on this face share, and once more with its metal's carbides, nitrides, oxides and phosphides free to grow and one atomic layer of the film within reach. Any carbon of its own can also become graphite, with no barrier, in a third such run, and in no other. In those three its own O, and its N except on a nitride, are crowded as its other fragments are. No other solid has a surface of its own, so the model can miss the growth of an oxide that ends a real window. The cycles ended sooner only where they repeated exactly, or were very slow to integrate. Any others are marked as still changing if their deposit varied by over 5% plus 0.005 atoms a nm² in the last 30, unless they swing. A swing's mean can depend on the time steps. Bare foreign adatoms that are under 1e-20 a site name no solid, unless the face also holds islands of them, or bare carbon chains.", "crowding": "A fragment's binding weakens as in DFT's layers of it, or of one with the same two or more atoms other than H, and steeply beyond the densest, which a small cell can make too sharp for a large ligand. Any other, and NH3, is raised by the layer's spreading pressure times its van der Waals footprint, and if it's volatile by at most its binding. Any attraction in DFT's layers is left out, unless single atoms gather into islands. A gas with a calculated vapour pressure counts as volatile above 1e-4 Pa, a sharp switch that can itself start or stop the growth. Only this cycle's own layers lend their curves, so another cycle on this face may crowd the same fragment differently. A molecule that may lie on top of the layer takes almost no room, so one that evaporates slowly can pile up past a layer. A metal complex's saddle is raised as its reactants are, and any other by the mean of its two sides. There are no hydrogen bonds between unlike species, so NH3 and H2O are hindered too much. In 5678 of our rev-vdW-DF2 calculations of a fragment or a saddle in a layer of another, made after this rule was chosen, the mean rise was 0.52 eV, and 0.80 eV by this rule, whose mean error was 0.50 eV (77% of the rises' mean size). 40% of those layers were of O, CO, Cl or F, and 75% on pure metals. A full layer can jam, since a step's products need their whole size in it, which can give a false lack of growth. Growth can be very sensitive to those sizes: making one residue 7% smaller cut one cycle's a hundredfold, and giving fragments that differ only in H their own sizes, in place of one, moved some onsets by over 200 K, in several functionals alike. The model also assumes that H crowds only H, that bare metal atoms crowd only each other, that a co-reactant's own O, N, halogen, Si, B, Al or Zn species crowd only each other (but for O beside a halide or oxide precursor), and that all the rest crowd each other. In DFT's layers those groups do crowd each other. The assumption stands in for a real layer's defects and for reactions on top of it, so the groups' amounts can add up to more than a real face holds. One further run has a single group. Where a layer was calculated in two cells, and its lone fragment binds more strongly in the wider one than in the narrower, that gain is left out, as is any smaller repulsion."}, "checks_against_measurements": ["This model missed our pass mark against published processes (70% of each outcome right, and temperatures within 50 K, better than guessing their median and 75% in order). So did an earlier version, whose cases guided its changes. It ran at its own doses, on flat faces, and is fitted to no case, but wasn't built blind to any. Growth counted, self-limited or not, at any temperature that the paper tried, unless one foreign solid stayed favoured. The figures are rev-vdW-DF2's. Its new cases are too few for a pass. Of 6 processes that grew the metal, it grew it in 3, but all of those are just old cases with one more dose. In 6 that grew an oxide or a nitride, it grew no metal, but nothing else either. For 7 precursors, its temperatures of decomposition were a mean 219 K from the published ones (42% of the absolute temperature; +162 K with its sign), or 120 K (23%; +40 K) if their carbon can become graphite, against 85 K for guessing their median. Many of the published ones are only upper bounds, and one is disputed. On the old cases, which are no test of the changes, it grew the metal in 19 of the 24 that did (RPBE in 4, and rev-vdW-DF2 in 2 if every adsorbate crowds every other), and wrongly in 3 of the 11 that didn't. It was off by 78 K (16%; +58 K) in 18 lowest reported temperatures of growth, against 47 K for guessing, and by 267 K (50%; +255 K) in 8 of decomposition, or 126 K (24%; +37 K) with graphite, against 86 K. Temperatures outside 50 to 650 °C count as those ends, and without graphite 9 of the 15 precursors didn't decompose below 650 °C. Most of the processes that grew the metal burn the ligands of Ru, Rh or Ir, and none confirms the model's growth from a chloride, or of a silicide or an aluminide.", "Against the tabulated enthalpies of 26 whole reactions of 12 precursors (halides, carbonyls and RuO₄), for each molecule of precursor, the mean absolute error was 1.57 eV (47% of the mean size) in rev-vdW-DF2, 1.59 (47%) in r²SCAN+rVV10, 1.94 (57%) in optB88-vdW and 1.76 (52%) in RPBE. Every one was too far uphill in every method, so the methods' spread doesn't show this error. VASP repeated three of them in all but RPBE, and was a further 0.05 to 0.36 eV uphill (2% to 13% of the error). In rev-vdW-DF2, 93 differences between them of over 0.3 eV (5.1 on average) were 15% off, and 95% had the right sign. So rev-vdW-DF2 missed our pass mark (0.5 eV and 15%). For 3 that burn two precursors' ligands, the mean absolute error was 5.53 eV (8.9% of the mean size) in rev-vdW-DF2, 4.46 (7.1%) in r²SCAN+rVV10, 5.67 (9.1%) in optB88-vdW and 4.88 (7.8%) in RPBE. So rev-vdW-DF2 missed our pass mark (the same).", "Against 15 barriers of small molecules on Ru, Rh, Ir and NiAl, derived from measurements (three are those of functionals that match molecular beams, one of them RPBE), the mean absolute error was 0.41 eV (46% of the mean size) in rev-vdW-DF2, 0.50 (55%) in r²SCAN+rVV10, 0.35 (39%) in optB88-vdW and 0.16 (18%) in RPBE. On average rev-vdW-DF2 put the 7 from the gas 0.56 eV (77%) too low, the 5 splittings on the surface 0.29 eV (31%) too low and the 3 recombinations 0.28 eV (22%) too high. In rev-vdW-DF2, 29 differences between them of over 0.2 eV (0.87 on average) were 58% off, and 86% had the right sign. So rev-vdW-DF2 missed our pass mark (0.2 eV and 25%, with differences under 50% off and 85% right in sign). RPBE met it. Trends between faces are barely tested. No measured case had a halogen, a precursor or a large ligand, or was on Mo or a silicide.", "Against 9 binding energies of H, O and small molecules on Ru, Rh and Ir, derived from measurements, the mean absolute error was 0.33 eV (29% of the mean size) in rev-vdW-DF2, 0.49 (43%) in r²SCAN+rVV10, 0.33 (29%) in optB88-vdW and 0.29 (25%) in RPBE. In rev-vdW-DF2, all of them were too strong. RPBE's error is mostly that of NH₃ and two alkanes, which it binds too weakly or not at all. In rev-vdW-DF2, 7 differences between them of over 0.2 eV (0.61 on average) were 25% off, and 100% had the right sign. So rev-vdW-DF2 missed our pass mark (0.2 eV and 25%, with differences under 50% off and 85% right in sign). Trends between faces are barely tested. No measured case had a halogen, a precursor or a large ligand, or was on Mo or a compound."], "this_network": {"fragments": 116, "steps": {"with a saddle": 200, "with no saddle on their lowest proposed path": 1, "with an estimated top": 6, "left out for want of a value": 1}, "layers": 12, "left_out": ["CH3CH* + O* → CH3C* + OH*"]}, "how_steps_are_given": "Each functional's list is the reaction energy and the barrier (electronic, in eV), and log10 of the rate constant per second at 200, 300 and 400 °C. All are for the bare face, and count from reactants that lie apart, so crowding changes them. A rate is the constant times each reactant's coverage, and a landing's is for one site at its dose's pressure. The bonds and the prefactor are rev-vdW-DF2's, and the prefactor goes with the electronic barrier at 300 °C. The lists of fastest steps rank only scissions, chosen transfers and desorption, and not additions or most other reverse steps, which may be faster.", "cycle": {"simulation": "rev-vdW-DF2's at 300 °C", "outcome": "self-limited growth", "its last cycle's balance for each Ir atom, to two figures, without traces but with side reactions, which an endless supply of gas can make huge": "Ir(EtCp)(chd)(g) + 300 CH3OH(g) + 24 O2(g) → Ir(s) + 0.62 C6H6(g) + 28 CO2(g) + 28 HCHO(g) + 260 CO(g) + 580 H2(g) + 10 H2O(g)", "route": "One closed route along that cycle's net flows, for one unit of Ir. Others run beside it, so its net reaction needn't be the balance. On balance this route takes up no CH3OH.", "net": {"reaction": "Ir(EtCp)(chd)(g) + 29/2 O2(g) → Ir(s) + 13 CO2(g) + 11/2 H2(g) + 3 H2O(g)", "electronic energy, and free energy at 200, 300 and 400 °C with each gas at 1 bar, in eV": {"rev-vdW-DF2": [-58.74, -62.71, -63.41, -64.13], "r²SCAN+rVV10": [-57.71, -61.68, -62.38, -63.1], "optB88-vdW": [-59.02, -62.99, -63.69, -64.41], "RPBE": [-58.09, -62.06, -62.75, -63.48]}, "agreement": "The functionals agree on the sign at 300 °C, where they differ by up to 1.31 eV, or 2% of its mean size.", "by_other_methods": {"about": "Enthalpy at 298 K, partly from measurement. The gases and the solid's free atoms are in each method, in Gaussians, with rev-vdW-DF2's vibrations. The atoms condense by their elements' measured enthalpies of sublimation (CRC Handbook, 2000), and a compound forms from its elements in rev-vdW-DF2. It has no spin–orbit coupling, whose lowering of a heavy atom would put deposition further downhill. No rate or simulation uses it. Against the tabulated enthalpies of 12 reductions of gaseous halides and oxides by H₂, the mean absolute error was 0.46 eV (20% of the mean size) in ωB97M-V, 0.55 (23%) in ωB97M(2) and 0.35 (15%) in CCSD(T). So ωB97M-V missed our pass mark (0.5 eV and 15%). On the 26 reactions by which the slabs' methods were checked, the mean absolute error was 0.72 eV (21% of the mean size) in ωB97M-V, 0.85 (25%) in ωB97M(2) and 0.32 (9.4%) in CCSD(T). On the 3 that burn ligands, the mean absolute error was 1.68 eV (2.7% of the mean size) in ωB97M-V, 1.68 (2.7%) in ωB97M(2) and 0.32 (2.1%) in CCSD(T) (on the 1 that gave a value). No scored case had Rh or Ir.", "enthalpy_at_25_°C_eV": {"CCSD(T)": -61.96, "ωB97M-V": -60.98, "ωB97M(2)": -60.65}}}, "doses": [{"dose": "Ir(EtCp)(chd)", "sum": "Ir(EtCp)(chd)(g) → Ir(s) + CCHCHC(C)CHC* + CCHCHCHC* + 11/2 H2(g) + C*", "steps": [{"step": "Ir(EtCp)(chd)(g) → Ir(EtCp)(chd)*", "rev-vdW-DF2": [-1.29, 0.0, 3.6, 3.6, 3.5], "r²SCAN+rVV10": [-1.71, 0.0, 3.6, 3.6, 3.5], "optB88-vdW": [-1.39, 0.0, 3.6, 3.6, 3.5], "RPBE": [0.55, 0.55, -7.9, -6.9, -6.1]}, {"step": "Ir(EtCp)(chd)* → Ir(chd)* + (EtCp)*", "note": "Its top is the highest of several saddles.", "rev-vdW-DF2": [-2.9, 0.42, 9.3, 9.9, 10.4], "r²SCAN+rVV10": [-3.12, 0.38, 9.8, 10.3, 10.7], "optB88-vdW": [-2.75, 0.55, 8.0, 8.8, 9.4], "RPBE": [-2.21, 1.06, 2.5, 4.3, 5.6], "bonds_at_the_saddle": "Ir–C 2.13 Å", "log10_prefactor": 13.6}, {"step": "Ir(chd)* → Ir(cyclo[CH2CHCHCHCHCH])* + H*", "rev-vdW-DF2": [-0.08, 0.57, 8.1, 8.8, 9.4], "r²SCAN+rVV10": [-0.14, 0.59, 7.8, 8.7, 9.2], "optB88-vdW": [-0.04, 0.58, 8.0, 8.8, 9.3], "RPBE": [0.04, 0.87, 4.9, 6.2, 7.2], "bonds_at_the_saddle": "C–H 1.53 Å", "log10_prefactor": 13.9}, {"step": "(EtCp)* → cyclo[C(CHCH3)CHCHCHCH]* + H*", "rev-vdW-DF2": [-0.56, 0.42, 9.7, 10.3, 10.8], "r²SCAN+rVV10": [-0.69, 0.35, 10.5, 10.9, 11.3], "optB88-vdW": [-0.5, 0.51, 8.7, 9.5, 10.0], "RPBE": [-0.36, 0.56, 8.2, 9.0, 9.7], "bonds_at_the_saddle": "C–H 1.39 Å", "log10_prefactor": 14.0}, {"step": "Ir(cyclo[CH2CHCHCHCHCH])* → Ir* + cyclo[CH2CHCHCHCHCH]*", "rev-vdW-DF2": [0.1, 0.68, 4.5, 5.6, 6.4], "r²SCAN+rVV10": [0.0, 0.62, 5.2, 6.2, 6.9], "optB88-vdW": [0.19, 0.78, 3.5, 4.8, 5.7], "RPBE": [0.91, 1.55, -4.7, -2.0, -0.1], "bonds_at_the_saddle": "Ir–C 2.31 Å", "log10_prefactor": 11.6}, {"step": "cyclo[C(CHCH3)CHCHCHCH]* → cyclo[C(CHCH2)CHCHCHCH]* + H*", "rev-vdW-DF2": [-0.11, 0.69, 6.5, 7.6, 8.4], "r²SCAN+rVV10": [-0.17, 0.67, 6.8, 7.9, 8.6], "optB88-vdW": [-0.03, 0.81, 5.4, 6.7, 7.6], "RPBE": [0.09, 0.87, 4.6, 6.1, 7.1], "bonds_at_the_saddle": "C–H 1.48 Å", "log10_prefactor": 13.7}, {"step": "cyclo[C(CHCH2)CHCHCHCH]* → cyclo[C(CHCH)CHCHCHCH]* + H*", "rev-vdW-DF2": [0.07, 0.71, 6.8, 8.0, 8.8], "r²SCAN+rVV10": [-0.05, 0.63, 7.7, 8.7, 9.4], "optB88-vdW": [0.15, 0.82, 5.6, 7.0, 7.9], "RPBE": [0.12, 0.77, 6.1, 7.4, 8.3], "bonds_at_the_saddle": "C–H 1.47 Å", "log10_prefactor": 14.2}, {"step": "cyclo[C(CHCH)CHCHCHCH]* → cyclo[C(CHC)CHCHCHCH]* + H*", "rev-vdW-DF2": [0.06, 0.56, 8.6, 9.4, 10.0], "r²SCAN+rVV10": [0.03, 0.53, 8.9, 9.7, 10.3], "optB88-vdW": [0.1, 0.62, 8.0, 8.9, 9.6], "RPBE": [0.09, 0.58, 8.3, 9.2, 9.8], "bonds_at_the_saddle": "C–H 1.54 Å", "log10_prefactor": 14.3}, {"step": "cyclo[C(CHC)CHCHCHCH]* → cyclo[C(CHC)CCHCHCH]* + H*", "rev-vdW-DF2": [0.53, 1.11, 2.8, 4.6, 5.9], "r²SCAN+rVV10": [0.48, 1.11, 2.7, 4.6, 5.9], "optB88-vdW": [0.61, 1.22, 1.5, 3.6, 5.0], "RPBE": [0.58, 1.19, 1.9, 3.9, 5.3], "bonds_at_the_saddle": "C–H 1.56 Å", "log10_prefactor": 14.3}, {"step": "cyclo[CH2CHCHCHCHCH]* → C6H6* + H*", "rev-vdW-DF2": [-0.47, 0.44, 9.3, 9.9, 10.4], "r²SCAN+rVV10": [-0.54, 0.41, 9.6, 10.2, 10.6], "optB88-vdW": [-0.41, 0.54, 8.2, 9.0, 9.6], "RPBE": [-0.35, 0.55, 8.1, 9.0, 9.6], "bonds_at_the_saddle": "C–H 1.50 Å", "log10_prefactor": 13.8}, {"step": "cyclo[C(CHC)CCHCHCH]* → cyclo[C(CHC)CCCHCH]* + H*", "rev-vdW-DF2": [0.47, 1.09, 3.6, 5.5, 6.9], "r²SCAN+rVV10": [0.55, 1.16, 3.0, 5.0, 6.4], "optB88-vdW": [0.32, 1.01, 4.5, 6.3, 7.5], "RPBE": [0.08, 0.84, 6.3, 7.8, 8.8], "bonds_at_the_saddle": "C–H 1.49 Å", "log10_prefactor": 15.2}, {"step": "C6H6* → cyclo[CCHCHCHCHCH]* + H*", "rev-vdW-DF2": [0.56, 1.2, 2.2, 4.2, 5.7], "r²SCAN+rVV10": [0.47, 1.16, 2.6, 4.5, 5.9], "optB88-vdW": [0.62, 1.29, 1.2, 3.4, 4.9], "RPBE": [0.6, 1.26, 1.6, 3.7, 5.2], "bonds_at_the_saddle": "C–H 1.58 Å", "log10_prefactor": 14.7}, {"step": "cyclo[C(CHC)CCCHCH]* → CCHCHC(C)CHC*", "note": "Its top is the highest of several saddles.", "rev-vdW-DF2": [-0.96, 0.18, 11.5, 11.8, 12.0], "r²SCAN+rVV10": [-1.16, 0.16, 11.7, 11.9, 12.1], "optB88-vdW": [-0.8, 0.26, 10.6, 11.0, 11.3], "RPBE": [-0.69, 0.26, 10.6, 11.0, 11.3], "bonds_at_the_saddle": "C–C 1.81 Å", "log10_prefactor": 13.3}, {"step": "cyclo[CCHCHCHCHCH]* → cyclo[CCCHCHCHCH]* + H*", "rev-vdW-DF2": [0.26, 1.01, 3.8, 5.6, 6.9], "r²SCAN+rVV10": [0.37, 1.17, 2.1, 4.2, 5.7], "optB88-vdW": [0.09, 0.84, 5.6, 7.1, 8.1], "RPBE": [-0.25, 0.51, 9.1, 10.0, 10.7], "bonds_at_the_saddle": "C–H 1.23 Å", "log10_prefactor": 14.5}, {"step": "cyclo[CCCHCHCHCH]* → CCHCHCHCHC*", "rev-vdW-DF2": [-0.6, 1.0, 3.3, 5.1, 6.3], "r²SCAN+rVV10": [-0.85, 1.04, 2.9, 4.7, 6.0], "optB88-vdW": [-0.36, 1.08, 2.5, 4.4, 5.7], "RPBE": [-0.09, 1.03, 3.0, 4.8, 6.1], "bonds_at_the_saddle": "C–C 1.85 Å", "log10_prefactor": 13.9}, {"step": "CCHCHCHCHC* → CCHCHCHCC* + H*", "rev-vdW-DF2": [0.47, 1.58, -1.3, 1.4, 3.4], "r²SCAN+rVV10": [0.55, 1.74, -3.0, 0.0, 2.2], "optB88-vdW": [0.34, 1.5, -0.5, 2.1, 4.0], "RPBE": [0.12, 1.29, 1.7, 4.0, 5.5], "bonds_at_the_saddle": "C–H 1.41 Å", "log10_prefactor": 15.3}, {"step": "CCHCHCHCC* → CCHCHCHC* + C*", "rev-vdW-DF2": [-0.56, 0.9, 4.0, 5.6, 6.7], "r²SCAN+rVV10": [-0.75, 0.92, 3.8, 5.4, 6.6], "optB88-vdW": [-0.4, 1.0, 3.0, 4.8, 6.0], "RPBE": [-0.23, 1.04, 2.5, 4.4, 5.7], "bonds_at_the_saddle": "C–C 1.92 Å", "log10_prefactor": 13.5}, {"step": "2 H* → H2*", "times": "11/2", "rev-vdW-DF2": [0.96, 1.01, 4.0, 6.0, 7.3], "r²SCAN+rVV10": [1.18, 1.19, 2.2, 4.4, 6.0], "optB88-vdW": [0.88, 0.95, 4.7, 6.5, 7.8], "RPBE": [0.77, 0.93, 4.9, 6.7, 7.9], "bonds_at_the_saddle": "H–H 0.76 Å", "log10_prefactor": 14.9}, {"step": "H2* → H2(g)", "times": "11/2", "rev-vdW-DF2": [0.05, 0.05, 11.1, 11.0, 11.0], "r²SCAN+rVV10": [0.06, 0.06, 11.0, 10.9, 10.9], "optB88-vdW": [0.06, 0.06, 11.0, 10.9, 10.9], "RPBE": [-0.02, 0.0, 11.8, 11.6, 11.5], "log10_prefactor": 11.4}, {"step": "Ir* → Ir(s)", "reaction_energy_eV": {"rev-vdW-DF2": -1.83, "r²SCAN+rVV10": -1.93, "optB88-vdW": -1.73, "RPBE": -1.72}}]}, {"dose": "O2", "sum": "CCHCHC(C)CHC* + CCHCHCHC* + 29/2 O2(g) + C* → 13 CO2(g) + 3 H2O(g)", "steps": [{"step": "CCHCHC(C)CHC* → CCHCHCCHC* + C*", "rev-vdW-DF2": [0.07, 1.46, -2.2, 0.4, 2.3], "r²SCAN+rVV10": [-0.01, 1.42, -1.8, 0.8, 2.6], "optB88-vdW": [0.04, 1.51, -2.7, 0.1, 2.0], "RPBE": [0.05, 1.61, -3.8, -0.9, 1.2], "bonds_at_the_saddle": "C–C 2.71 Å", "log10_prefactor": 13.3}, {"step": "CCHCHCCHC* → CHCCHCHC* + C*", "rev-vdW-DF2": [0.17, 1.29, -0.2, 2.1, 3.8], "r²SCAN+rVV10": [0.1, 1.31, -0.5, 1.9, 3.6], "optB88-vdW": [0.2, 1.27, -0.1, 2.2, 3.9], "RPBE": [0.21, 1.31, -0.4, 1.9, 3.6], "bonds_at_the_saddle": "C–C 2.23 Å", "log10_prefactor": 13.4}, {"step": "CHCCHCHC* → CCHCHC* + CH*", "note": "Its lowest proposed path had no saddle. Any further barrier is the height of a pose on that path over the lowest one.", "rev-vdW-DF2": [-0.46, 3.3, 4.9, 6.1], "r²SCAN+rVV10": [-0.66, 0.95, 3.2, 4.9, 6.1], "optB88-vdW": [-0.28, 0.99, 2.8, 4.5, 5.8], "RPBE": [-0.27, 0.98, 2.9, 4.6, 5.8], "log10_prefactor": 13.2}, {"step": "CCHCHC* → CHCHC* + C*", "rev-vdW-DF2": [0.53, 1.65, -3.9, -0.9, 1.2], "r²SCAN+rVV10": [0.42, 1.69, -4.3, -1.3, 0.9], "optB88-vdW": [0.54, 1.65, -4.0, -0.9, 1.2], "RPBE": [0.57, 1.69, -4.3, -1.2, 0.9], "bonds_at_the_saddle": "C–C 2.13 Å", "log10_prefactor": 13.6}, {"step": "O2(g) → O2*", "times": "29/2", "rev-vdW-DF2": [-1.59, 0.0, 5.2, 5.1, 5.1], "r²SCAN+rVV10": [-1.55, 0.0, 5.2, 5.1, 5.1], "optB88-vdW": [-1.61, 0.0, 5.2, 5.1, 5.1], "RPBE": [-0.87, 0.0, 5.2, 5.1, 5.1]}, {"step": "O2* → 2 O*", "times": "29/2", "rev-vdW-DF2": [-2.37, 0.13, 11.9, 12.1, 12.3], "r²SCAN+rVV10": [-2.57, 0.22, 10.9, 11.3, 11.6], "optB88-vdW": [-2.37, 0.1, 12.2, 12.4, 12.5], "RPBE": [-2.16, 0.13, 11.8, 12.1, 12.2], "bonds_at_the_saddle": "O–O 1.68 Å", "log10_prefactor": 13.2}, {"step": "CCHCHCHC* + O* → CCHCH(O)CHC*", "rev-vdW-DF2": [0.71, 1.25, -1.2, 1.1, 2.8], "r²SCAN+rVV10": [0.72, 1.4, -2.8, -0.2, 1.6], "optB88-vdW": [0.77, 1.26, -1.2, 1.1, 2.7], "RPBE": [0.76, 1.26, -1.3, 1.0, 2.7], "bonds_at_the_saddle": "C–O 2.01 Å", "log10_prefactor": 12.1}, {"step": "CCHCH(O)CHC* → CCHCHO* + CHC*", "rev-vdW-DF2": [0.11, 0.87, 5.2, 6.7, 7.8], "r²SCAN+rVV10": [0.01, 0.9, 4.9, 6.5, 7.6], "optB88-vdW": [0.09, 0.84, 5.5, 7.0, 8.0], "RPBE": [-0.01, 0.87, 5.2, 6.8, 7.9], "bonds_at_the_saddle": "C–C 2.26 Å", "log10_prefactor": 14.4}, {"step": "CCHCHO* → CCHCO* + H*", "times": "2", "rev-vdW-DF2": [-0.08, 0.65, 7.9, 8.9, 9.6], "r²SCAN+rVV10": [-0.07, 0.68, 7.5, 8.5, 9.3], "optB88-vdW": [-0.04, 0.71, 7.1, 8.3, 9.1], "RPBE": [-0.16, 0.56, 8.8, 9.6, 10.2], "bonds_at_the_saddle": "C–H 1.46 Å", "log10_prefactor": 14.5}, {"step": "CCHCO* → CHC* + CO*", "times": "2", "rev-vdW-DF2": [-0.43, 0.69, 6.9, 8.1, 8.9], "r²SCAN+rVV10": [-0.61, 0.68, 7.0, 8.2, 9.0], "optB88-vdW": [-0.43, 0.67, 7.1, 8.3, 9.1], "RPBE": [-0.52, 0.69, 6.9, 8.2, 9.0], "bonds_at_the_saddle": "C–C 2.06 Å", "log10_prefactor": 14.2}, {"step": "CHCHC* + O* → CCHCHO*", "rev-vdW-DF2": [-0.27, 1.24, 0.0, 2.3, 3.9], "r²SCAN+rVV10": [-0.21, 1.4, -1.7, 0.9, 2.7], "optB88-vdW": [-0.34, 1.2, 0.5, 2.7, 4.2], "RPBE": [-0.44, 1.25, 0.0, 2.3, 3.9], "bonds_at_the_saddle": "C–O 2.19 Å", "log10_prefactor": 13.2}, {"step": "CHC* + O* → CHCO*", "times": "3", "rev-vdW-DF2": [-0.66, 1.32, -1.1, 1.3, 3.0], "r²SCAN+rVV10": [-0.48, 1.48, -2.9, -0.1, 1.8], "optB88-vdW": [-0.74, 1.29, -0.9, 1.5, 3.2], "RPBE": [-0.95, 1.3, -1.0, 1.5, 3.1], "bonds_at_the_saddle": "C–O 2.00 Å", "log10_prefactor": 12.9}, {"step": "CHCO* → CO* + CH*", "times": "3", "rev-vdW-DF2": [-1.31, 0.41, 9.4, 10.1, 10.6], "r²SCAN+rVV10": [-1.49, 0.37, 9.9, 10.5, 10.9], "optB88-vdW": [-1.3, 0.44, 9.2, 9.9, 10.4], "RPBE": [-1.37, 0.39, 9.6, 10.3, 10.8], "bonds_at_the_saddle": "C–C 1.66 Å", "log10_prefactor": 13.7}, {"step": "CH* → C* + H*", "times": "4", "rev-vdW-DF2": [0.47, 1.1, 2.6, 4.5, 5.8], "r²SCAN+rVV10": [0.37, 1.05, 3.2, 4.9, 6.2], "optB88-vdW": [0.5, 1.17, 1.9, 3.9, 5.3], "RPBE": [0.54, 1.17, 1.9, 3.9, 5.3], "bonds_at_the_saddle": "C–H 1.53 Å", "log10_prefactor": 14.2}, {"step": "C* + O* → CO*", "times": "8", "rev-vdW-DF2": [-1.25, 1.87, -6.5, -3.0, -0.6], "r²SCAN+rVV10": [-1.18, 2.06, -8.5, -4.7, -2.0], "optB88-vdW": [-1.36, 1.87, -6.5, -3.0, -0.6], "RPBE": [-1.66, 1.83, -6.0, -2.6, -0.3], "bonds_at_the_saddle": "C–O 1.82 Å", "log10_prefactor": 13.4}, {"step": "CO* + O* → CO2*", "times": "13", "rev-vdW-DF2": [0.8, 1.28, -0.9, 1.5, 3.2], "r²SCAN+rVV10": [0.99, 1.42, -2.3, 0.4, 2.2], "optB88-vdW": [0.75, 1.3, -1.0, 1.4, 3.0], "RPBE": [0.36, 1.35, -1.5, 1.0, 2.7], "bonds_at_the_saddle": "O–C 1.76 Å", "log10_prefactor": 12.8}, {"step": "CO2* → CO2(g)", "times": "13", "rev-vdW-DF2": [0.17, 0.17, 12.3, 12.5, 12.6], "r²SCAN+rVV10": [0.26, 0.26, 11.4, 11.7, 11.9], "optB88-vdW": [0.22, 0.22, 11.8, 12.0, 12.2], "RPBE": [-0.1, 0.0, 13.0, 13.1, 13.1], "log10_prefactor": 14.0}, {"step": "H* + O* → OH*", "times": "6", "rev-vdW-DF2": [0.26, 1.18, 1.0, 3.1, 4.6], "r²SCAN+rVV10": [0.29, 1.33, -0.6, 1.8, 3.5], "optB88-vdW": [0.25, 1.21, 0.7, 2.9, 4.4], "RPBE": [0.2, 1.17, 1.1, 3.2, 4.7], "bonds_at_the_saddle": "O–H 1.43 Å", "log10_prefactor": 13.5}, {"step": "2 OH* → H2O* + O*", "times": "3", "rev-vdW-DF2": [-0.49, 0.0, 13.0, 13.1, 13.1], "r²SCAN+rVV10": [-0.47, 0.0, 13.0, 13.1, 13.1], "optB88-vdW": [-0.48, 0.0, 13.0, 13.1, 13.1], "RPBE": [-0.58, 0.0, 13.0, 13.1, 13.1], "bonds_at_the_saddle": "O–H 1.23 Å, H–O 1.20 Å", "log10_prefactor": 13.1}, {"step": "H2O* → H2O(g)", "times": "3", "rev-vdW-DF2": [0.53, 0.53, 10.0, 10.8, 11.3], "r²SCAN+rVV10": [0.7, 0.7, 8.2, 9.3, 10.1], "optB88-vdW": [0.52, 0.52, 10.1, 10.9, 11.4], "RPBE": [0.08, 0.08, 13.0, 13.1, 13.1], "log10_prefactor": 15.5}]}]}, "competing_reactions": {"fastest_steps_of_each_reactant_and_ligand": {"Ir(EtCp)(chd)*": [{"step": "Ir(EtCp)(chd)* → Ir(chd)* + (EtCp)*", "values": "as above"}, {"step": "Ir(EtCp)(chd)* → Ir(cyclo[CH2CHCHCHCHCH])(EtCp)* + H*", "rev-vdW-DF2": [-2.67, 0.52, 8.6, 9.6, 10.2], "r²SCAN+rVV10": [-2.94, 0.67, 7.0, 8.2, 9.1], "optB88-vdW": [-2.51, 0.51, 8.7, 9.6, 10.2], "RPBE": [-1.53, 0.06, 13.0, 13.1, 13.1], "bonds_at_the_saddle": "C–H 1.61 Å", "log10_prefactor": 14.1}, {"step": "Ir(EtCp)(chd)* → Ir(cyclo[C(CHCH3)CHCHCHCH])(chd)* + H*", "rev-vdW-DF2": [-2.99, 0.61, 8.1, 9.1, 9.9], "r²SCAN+rVV10": [-3.33, 0.62, 7.9, 9.0, 9.8], "optB88-vdW": [-2.77, 0.73, 6.8, 8.0, 9.0], "RPBE": [-1.42, 0.77, 6.4, 7.7, 8.7], "bonds_at_the_saddle": "C–H 1.44 Å", "log10_prefactor": 14.5}, {"step": "Ir(EtCp)(chd)* → Ir(EtCp)(chd)(g)", "rev-vdW-DF2": [1.29, 1.29, 5.0, 7.3, 9.0], "r²SCAN+rVV10": [1.71, 1.71, 0.5, 3.6, 5.8], "optB88-vdW": [1.39, 1.39, 3.9, 6.4, 8.2], "RPBE": [-0.55, 0.0, 13.0, 13.1, 13.1], "log10_prefactor": 18.7}], "O2*": [{"step": "O2* → 2 O*", "values": "as above"}, {"step": "O2* → O2(g)", "rev-vdW-DF2": [1.59, 1.59, 0.3, 3.2, 5.1], "r²SCAN+rVV10": [1.55, 1.55, 0.8, 3.6, 5.5], "optB88-vdW": [1.61, 1.61, 0.2, 3.0, 5.0], "RPBE": [0.87, 0.87, 8.0, 9.5, 10.5], "log10_prefactor": 17.2}], "CH3OH*": [{"step": "CH3OH* → CH3OH(g)", "rev-vdW-DF2": [0.71, 0.71, 9.6, 10.7, 11.4], "r²SCAN+rVV10": [0.9, 0.9, 7.5, 9.0, 10.0], "optB88-vdW": [0.73, 0.73, 9.4, 10.5, 11.3], "RPBE": [0.04, 0.04, 13.0, 13.1, 13.1], "log10_prefactor": 16.9}, {"step": "CH3OH* → CH2OH* + H*", "rev-vdW-DF2": [-0.22, 0.72, 6.8, 7.9, 8.7], "r²SCAN+rVV10": [-0.32, 0.75, 6.5, 7.7, 8.5], "optB88-vdW": [-0.16, 0.81, 5.9, 7.1, 8.1], "RPBE": [-0.01, 0.75, 6.5, 7.7, 8.5], "bonds_at_the_saddle": "C–H 1.53 Å", "log10_prefactor": 14.3}, {"step": "CH3OH* → CH3O* + H*", "rev-vdW-DF2": [0.16, 0.7, 6.9, 7.8, 8.5], "r²SCAN+rVV10": [0.09, 0.77, 6.2, 7.2, 8.0], "optB88-vdW": [0.17, 0.73, 6.6, 7.6, 8.3], "RPBE": [0.36, 0.81, 5.7, 6.9, 7.7], "bonds_at_the_saddle": "O–H 1.46 Å", "log10_prefactor": 14.0}], "(EtCp)*": [{"step": "(EtCp)* → cyclo[C(CHCH3)CHCHCHCH]* + H*", "values": "as above"}, {"step": "(EtCp)* + O* → cyclo[C(CHCH3)CHCHCHCH]* + OH*", "rev-vdW-DF2": [-0.3, 1.06, 3.0, 4.8, 6.0], "r²SCAN+rVV10": [-0.4, 1.13, 2.3, 4.2, 5.5], "optB88-vdW": [-0.25, 1.07, 3.0, 4.7, 6.0], "RPBE": [-0.16, 1.02, 3.4, 5.1, 6.3], "bonds_at_the_saddle": "C–H 1.43 Å, H–O 1.15 Å", "log10_prefactor": 14.1}], "chd*": [{"step": "chd* → cyclo[CH2CHCHCHCHCH]* + H*", "rev-vdW-DF2": [-0.48, 0.44, 9.2, 9.8, 10.3], "r²SCAN+rVV10": [-0.6, 0.4, 9.6, 10.2, 10.6], "optB88-vdW": [-0.42, 0.53, 8.2, 9.0, 9.6], "RPBE": [-0.35, 0.56, 7.9, 8.8, 9.4], "bonds_at_the_saddle": "C–H 1.48 Å", "log10_prefactor": 13.7}, {"step": "chd* → chd(g)", "rev-vdW-DF2": [2.53, 2.53, -7.9, -3.2, 0.0], "r²SCAN+rVV10": [2.96, 2.96, -12.5, -7.0, -3.3], "optB88-vdW": [2.38, 2.38, -6.3, -1.9, 1.1], "RPBE": [0.81, 0.81, 10.5, 11.9, 12.9], "log10_prefactor": 19.0}]}, "the_precursor_alone": {"about": "One dose and purge of the precursor on the clean face at 400 °C, in rev-vdW-DF2's simulation.", "gases_given_off_less_taken_up_per_nm2": {"H2(g)": 7.2, "Ir(EtCp)(chd)(g)": -1.4, "C6H6(g)": 0.3}, "left_on_each_nm2": {"CCHCHC(C)CHC*": 1.3, "CCHCHCHC*": 1.1, "CCHCHC*": 0.45, "C*": 0.38}, "one_of_its_routes": "Ir(EtCp)(chd)(g) → Ir(s) + C6H6(g) + CCHCHC(C)CHC* + 4 H2(g)", "steps": [{"step": "Ir(EtCp)(chd)(g) → Ir(EtCp)(chd)*", "values": "as above"}, {"step": "Ir(EtCp)(chd)* → Ir(chd)* + (EtCp)*", "values": "as above"}, {"step": "Ir(chd)* → Ir(cyclo[CH2CHCHCHCHCH])* + H*", "values": "as above"}, {"step": "(EtCp)* → cyclo[C(CHCH3)CHCHCHCH]* + H*", "values": "as above"}, {"step": "Ir(cyclo[CH2CHCHCHCHCH])* → Ir* + cyclo[CH2CHCHCHCHCH]*", "values": "as above"}, {"step": "cyclo[C(CHCH3)CHCHCHCH]* → cyclo[C(CHCH2)CHCHCHCH]* + H*", "values": "as above"}, {"step": "cyclo[C(CHCH2)CHCHCHCH]* → cyclo[C(CHCH)CHCHCHCH]* + H*", "values": "as above"}, {"step": "cyclo[C(CHCH)CHCHCHCH]* → cyclo[C(CHC)CHCHCHCH]* + H*", "values": "as above"}, {"step": "cyclo[C(CHC)CHCHCHCH]* → cyclo[C(CHC)CCHCHCH]* + H*", "values": "as above"}, {"step": "cyclo[CH2CHCHCHCHCH]* → C6H6* + H*", "values": "as above"}, {"step": "cyclo[C(CHC)CCHCHCH]* → cyclo[C(CHC)CCCHCH]* + H*", "values": "as above"}, {"step": "cyclo[C(CHC)CCCHCH]* → CCHCHC(C)CHC*", "values": "as above"}, {"step": "C6H6* → C6H6(g)", "rev-vdW-DF2": [2.29, 2.29, -6.0, -1.8, 1.1], "r²SCAN+rVV10": [2.73, 2.73, -10.8, -5.8, -2.3], "optB88-vdW": [2.04, 2.04, -3.4, 0.3, 2.9], "RPBE": [0.5, 0.5, 13.0, 13.1, 13.1], "log10_prefactor": 18.3}, {"step": "2 H* → H2*", "times": "4", "values": "as above"}, {"step": "H2* → H2(g)", "times": "4", "values": "as above"}, {"step": "Ir* → Ir(s)", "values": "as above"}]}, "by_thermodynamics": {"about": "Each reactant's most favourable overall reaction by itself or with the film, whatever its rate, among the calculated solids and this network's gases, by rev-vdW-DF2's free energy at 300 °C.", "Ir(EtCp)(chd)": {"reaction": "Ir(EtCp)(chd)(g) → Ir(s) + 35/4 C(s) + 17/4 CH4(g)", "electronic energy, and free energy at 200, 300 and 400 °C with each gas at 1 bar, in eV": {"rev-vdW-DF2": [-5.58, -7.75, -8.15, -8.54], "r²SCAN+rVV10": [-5.75, -7.93, -8.33, -8.71], "optB88-vdW": [-5.77, -7.94, -8.34, -8.73], "RPBE": [-4.66, -6.84, -7.24, -7.62]}, "agreement": "The functionals agree on the sign at 300 °C, where they differ by up to 1.10 eV, or 14% of its mean size."}, "O2": {"reaction": "Ir(s) + O2(g) → IrO2(s)", "electronic energy, and free energy at 200, 300 and 400 °C with each gas at 1 bar, in eV": {"rev-vdW-DF2": [-2.81, -1.81, -1.61, -1.41], "r²SCAN+rVV10": [-2.98, -1.98, -1.78, -1.58], "optB88-vdW": [-3.06, -2.06, -1.87, -1.67], "RPBE": [-1.8, -0.8, -0.61, -0.41]}, "agreement": "The functionals agree on the sign at 300 °C, where they differ by up to 1.26 eV, or 86% of its mean size."}, "CH3OH": {"reaction": "CH3OH(g) → 1/4 CO2(g) + 3/4 CH4(g) + 1/2 H2O(g)", "electronic energy, and free energy at 200, 300 and 400 °C with each gas at 1 bar, in eV": {"rev-vdW-DF2": [-0.68, -0.99, -1.04, -1.09], "r²SCAN+rVV10": [-0.7, -1.01, -1.06, -1.11], "optB88-vdW": [-0.68, -0.99, -1.04, -1.1], "RPBE": [-0.78, -1.09, -1.15, -1.2]}, "agreement": "The functionals agree on the sign at 300 °C, where they differ by up to 0.11 eV, or 10% of its mean size."}}, "decomposition_in_the_gas": {"method": "Single points in Gaussian bases in our DFT code, on PBE0-D3(BJ) structures, for the single steps that a search with the learned potential OrbMol-v2 found likeliest. Saddles have transition-state theory's rates, and bonds that break without one a ceiling, from rejoining at every collision. The rates are for 10 Pa of the vapour in 100 Pa of N2, and are forward ones alone, so less is lost where the products rejoin. Surfaces, chains and routes of several steps aren't counted, and can be far faster. Against 5 measured rates of silanes' and aluminium alkyls' eliminations at high pressure, the rates were off by a mean factor of 18.1 in ωB97M-V, 19.8 in PBE0-D3(BJ) and 86.0 in r²SCAN-D4. As free-energy barriers, in ωB97M-V, 8 differences between them of over 0.2 eV (0.68 on average) were 29% off, and 100% had the right sign. So ωB97M-V missed our pass mark (tenfold, with differences under 50% off and 85% right in sign). No transition metal's rate was checked, nor the slowing at low pressure. These rates aren't in the simulation.", "Ir(EtCp)(chd)": {"fastest_at_400_°C": "Ir(EtCp)(chd) → Ir(cyclo[C(CH2)CHCHCHCH])(chd) + CH3", "doubts": ["A cyclic diene can pass its hydrogens to the metal and on to another ligand, or lose them as H2, in several steps, which the total lacks."], "log10 of a ceiling on the calculated channels' forward rate per second at 200, 300 and 400 °C": {"ωB97M-V": [-18.8, -12.1, -7.4], "PBE0-D3(BJ)": [-17.1, -10.7, -6.2], "r²SCAN-D4": [-13.6, -7.8, -3.8], "ωB97M(2)": [-19.1, -12.3, -7.6], "CCSD(T)": [-18.1, -11.6, -7.0]}}, "O2": {"fastest_at_400_°C": "O2 → 2 O", "log10 of a ceiling on the calculated channels' forward rate per second at 200, 300 and 400 °C": {"ωB97M-V": [-48.3, -38.7, -32.0], "PBE0-D3(BJ)": [-49.1, -39.4, -32.5], "r²SCAN-D4": [-51.4, -41.2, -34.1], "ωB97M(2)": [-47.9, -38.4, -31.7], "CCSD(T)": [-45.8, -36.6, -30.2]}}, "CH3OH": {"fastest_at_400_°C": "CH3OH → CH3 + OH", "log10 of a ceiling on the calculated channels' forward rate per second at 200, 300 and 400 °C": {"ωB97M-V": [-27.2, -20.1, -15.0], "PBE0-D3(BJ)": [-26.3, -19.3, -14.4], "r²SCAN-D4": [-24.5, -17.9, -13.2], "ωB97M(2)": [-27.5, -20.3, -15.2], "CCSD(T)": [-26.8, -19.7, -14.8]}}}}, "simulated_growth": {"about": "Simulated every 25 °C. Growth is the metal's atoms a nm² in the last cycle, and counts from 0.15. It's unlimited, as in chemical vapour deposition, if it's over 30 or if a dose of the precursor by itself still deposits over a quarter as much after 200 to 1,900 s of it, on the shared steps, which lack any traps or routes that this cycle's add. That deposit may then still be changing, by tenfold or more. What one reactant deposits otherwise is named at about that share, and etching is a net loss of the metal. Such rates assume an endless supply of gas. Self-limited growth needn't be saturated, since the cycle may clear the residues that stop a reactant by itself. A window is where growth is self-limited, the metal's share of the deposit is within 9 at.% of the film's, the precursor doesn't go on depositing with its residues, and no foreign solid is named. One is named only if it's favoured at the end of every dose (in unlimited growth, of the precursor's), among the elements and the incomplete set of compounds, nearly all binary, that were calculated. The face also has to hold over one atom a nm² of each of its foreign elements, even if only in whole ligands, so a solid may be favoured within a window too. Of several, the one that gains most for each of its atoms is named, though another may be more stable. Where the cycles swing, and no solid passes that test in all of them, one that passes it in over half of them is named. All four functionals put every checked deposition from a halide, a carbonyl or RuO4 too far uphill, by about half of its enthalpy's mean size, so a lack of growth, or etching, may be false even where they agree.", "doubt": "The precursor's carbon has no sink in the model's main runs, so any that stays shuts the face, and limits the growth by assumption. A lack of deposition by the precursor alone, or a window's upper end, is therefore no sign that it's stable. In the other limit, if its carbon can also become graphite with no barrier, which may be too easy, the precursor alone first goes on depositing at 350 °C in rev-vdW-DF2. Only bare C atoms and chains become graphite, so any other fragments can jam the face, and delay that by over 100 K. IrO2 or IrO3 leaves as fast as its vapour pressure in the model allows at 325 to 650 °C in rev-vdW-DF2; 500 to 650 °C in r²SCAN+rVV10; 325 to 650 °C in optB88-vdW. That rate is an upper bound, and the pressure can be several powers of ten off, so any etching, onset or end of growth there is unsure. Up to 400 °C the film is etched as IrO3 in only some functionals (350 to 400 °C in rev-vdW-DF2; 375 to 400 °C in optB88-vdW; 50 to 400 °C in RPBE), so that may be their error. At 50 °C that gas's vapour pressure is about 1e-21 Pa in rev-vdW-DF2, 1e-30 Pa in r²SCAN+rVV10, 1e-22 Pa in optB88-vdW and 1e2 Pa in RPBE. Whether rev-vdW-DF2 has a window rests on which adsorbates are assumed to crowd each other.", "rev-vdW-DF2": {"outcomes": {"50 to 250 °C": "no growth of Ir, with solid C favoured", "275 to 325 °C": "self-limited growth", "350 to 650 °C": "etching"}, "°C": [100, 150, 200, 250, 300, 350, 400], "Ir in a cycle": [0, 0, 0.0095, 0.017, 0.7, -0.55, -6.9], "Ir from the precursor alone, with no sink for its carbon": [0, 0, 0, 0, 0, 0, 0], "Ir from the precursor alone, if its residues can form solids, and its carbon graphite, with no barrier": [0, 0, 0, 0, 0, 0.45, 3.6], "still_changing_in_the_last_cycle": "125 °C", "C left in broken ligands by its first dose": [16, 17, 17, 16, 17, 17, 17], "at_250_°C_where_the_cycles_give_no_growth": {"left_on_each_nm2": {"CCHCHC*": 3.9, "CCHCHC(C)CHC*": 0.21}, "most_limiting_step": "CCHCHC* → CHCHC* + C*, in the dose and purge of O2. Its barrier on the bare face is 1.65 eV. Made ten times faster both ways, it raises the growth a few cycles later from 0.017 to 0.22, the most of 52 tried that pile up no residue. Over the last 20 of 200 more cycles the mean growth is 0.39 with that haste, and 0.017 without."}}, "r²SCAN+rVV10": {"outcomes": {"50 °C": "no growth of Ir, with solid IrO2 favoured", "75 °C": "no growth of Ir", "100 to 250 °C": "no growth of Ir, with solid C favoured", "275 °C": "no growth of Ir", "300 to 375 °C": "self-limited growth", "400 to 500 °C": "no growth of Ir", "525 to 650 °C": "etching"}, "°C": [100, 150, 200, 250, 300, 350, 400], "Ir in a cycle": [0, 0, 0, 0.018, 0.44, 0.93, 0], "Ir from the precursor alone, with no sink for its carbon": [0, 0, 0, 0, 0, 0, 0], "Ir from the precursor alone, if its residues can form solids, and its carbon graphite, with no barrier": [0, 0, 0, 0, 0, 0, 2.2], "still_changing_in_the_last_cycle": "250 °C", "earlier_cycles_that_did_grow_where_the_last_doesn't,_if_ten_or_more": {"275 °C": 14}, "C left in broken ligands by its first dose": [17, 17, 18, 17, 17, 18, 18], "at_275_°C_where_the_cycles_give_no_growth": {"left_on_each_nm2": {"CCHCHC*": 3.7, "CO*": 0.93, "CH*": 0.076}, "most_limiting_step": "CCHCHC* → CHCHC* + C*, in the dose and purge of O2. Its barrier on the bare face is 1.69 eV. Made ten times faster both ways, it raises the growth a few cycles later from 0.091 to 0.35, the most of 54 tried that pile up no residue. Over the last 20 of 200 more cycles the mean growth is 0.35 with that haste, and 0.091 without."}}, "optB88-vdW": {"outcomes": {"50 to 350 °C": "no growth of Ir, with solid C favoured", "375 to 650 °C": "etching"}, "°C": [100, 150, 200, 250, 300, 350, 400], "Ir in a cycle": [0, 0, 0, 0, 0, -0.14, -2.1], "Ir from the precursor alone, with no sink for its carbon": [0.018, 0, 0, 0, 0, 0, 0], "Ir from the precursor alone, if its residues can form solids, and its carbon graphite, with no barrier": [0.018, 0, 0, 0, 0, 0.87, 4.6], "where_the_layer_swings_from_cycle_to_cycle_so_that_the_last_ones'_mean_is_given": "50 to 75 °C", "C left in broken ligands by its first dose": [10, 15, 17, 17, 18, 18, 18], "at_350_°C_where_the_cycles_give_no_growth": {"left_on_each_nm2": {"CCHCHC(C)CHC*": 2.5, "O*": 2.4, "CCHCHC*": 0.05}}}, "RPBE": {"outcomes": {"50 to 650 °C": "etching"}, "°C": [100, 150, 200, 250, 300, 350, 400], "Ir in a cycle": [-40, -280, -1300, -4600, -12000, -26000, -49000], "Ir from the precursor alone, with no sink for its carbon": [0, 0, 0, 0, 0, 0, 0], "Ir from the precursor alone, if its residues can form solids, and its carbon graphite, with no barrier": [0, 0, 0, 0, 0, 0, 0], "C left in broken ligands by its first dose": [0, 0, 0, 0, 0, 0, 0]}, "rev-vdW-DF2, if every adsorbate crowds every other": {"50 °C": "no growth of Ir, with solid IrO2 favoured", "75 to 300 °C": "no growth of Ir, with solid C favoured", "325 to 525 °C": "etching, with solid C favoured", "550 to 650 °C": "etching"}}, "one_simulated_cycle": {"about": "Cycle 33 of rev-vdW-DF2's simulation at 300 °C, on each nm². Only the largest amounts are given.", "doses": [{"dose": "Ir(EtCp)(chd)", "gases_given_off_less_taken_up": {"H2(g)": 3.1, "Ir(EtCp)(chd)(g)": -0.72, "CO(g)": 0.67, "C6H6(g)": 0.43}, "left_after_its_purge": {"CCHCHC(C)CHC*": 1.7, "CCHCHC*": 0.75, "CCHCHCHC*": 0.28, "C*": 0.22}}, {"dose": "O2", "gases_given_off_less_taken_up": {"O2(g)": -17, "CO2(g)": 12, "H2O(g)": 2.7, "IrO3(g)": 0.017}, "left_after_its_purge": {"O*": 7.0, "CCHCHC*": 1.0, "C*": 0.64}}, {"dose": "CH3OH", "gases_given_off_less_taken_up": {"H2(g)": 400, "CH3OH(g)": -210, "CO(g)": 180, "HCHO(g)": 19, "CO2(g)": 7.8, "H2O(g)": 4.4}, "left_after_its_purge": {"C*": 1.2, "CCHCHC*": 1.0, "CO*": 0.67, "CCHCHC(C)CHC*": 0.62, "CH*": 0.22}}]}, "simulated_window_up_to_400_°C": {"rev-vdW-DF2": "275 to 325 °C", "r²SCAN+rVV10": "300 to 375 °C", "optB88-vdW": "none", "RPBE": "none", "agreement": "The functionals disagree on whether there is one.", "rev-vdW-DF2, if every adsorbate crowds every other": "none", "rev-vdW-DF2, if the steps whose tops weren't found have no barrier": "275 to 325 °C", "what the precursor's own deposition leaves of each window if its carbon can also become graphite with no barrier": {"rev-vdW-DF2": "275 to 325 °C", "r²SCAN+rVV10": "300 to 375 °C"}, "caveat": "Within rev-vdW-DF2's window, a long dose of the precursor by itself favours solid C. It might go on decomposing on that solid, which the model can't show, so a real window may end far lower.", "solids_within_a_cycle": "At 300 °C rev-vdW-DF2 favours solid C after Ir(EtCp)(chd), by 0.63 eV an atom; and IrO2 after O2, by 0.40 eV an atom; and C after CH3OH, by 0.62 eV an atom. The model keeps such atoms on top, for another dose to remove, so a real film may be less pure, or that solid."}}